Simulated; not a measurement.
{"formula": "ZnMnO(AsO4)", "space_group": "Pnma", "property": "band gap", "method": {"name": "HSE06, without phonons or spin–orbit coupling", "program": "dft", "known_error": "In our tests on 44 magnetic insulators of 3d metals, HSE06 missed the measured gap, mostly an edge of absorption, by 0.7 eV on average, and was usually too wide."}, "notes": ["The least direct gap is taken within one spin.", "Excitations within a partly filled d shell can absorb light far below this gap.", "Coordinates of k are in the reciprocal axes of the conventional cell.", "The remaining notes are on the crystal's structure and ground state.", "r²SCAN+U can choose the wrong magnetic order, or give one to a crystal that really has none."], "structure": {"cell": {"a": 8.028, "b": 6.121, "c": 8.261}, "sites": [["Zn", "4c", 0.0161, 0.25, 0.3066], ["Mn", "4a", 0, 0, 0], ["As", "4c", 0.3552, 0.25, 0.8327], ["O", "4c", 0.0103, 0.25, 0.5323], ["O", "4c", 0.1651, 0.25, 0.9178], ["O", "4c", 0.4012, 0.25, 0.4052], ["O", "8d", 0.128, 0.5227, 0.2153]], "relaxed_in": "r²SCAN+U (U = 1.7 eV on Mn)", "starting_structure": "a calculated one from the Materials Project"}, "values": {"band_gap_eV": 2.58, "gap_type": "indirect", "valence_top_at": "Γ", "conduction_bottom_at": "zone-boundary point k = (0, 0.5, 0.5)", "least_direct_gap_eV": 2.78, "least_direct_gap_at": "Γ", "sizes_of_the_largest_moments_within_atomic_spheres_μB": {"Mn": 3.36}}, "ground_state": {"method": "r²SCAN+U", "program": "dft", "energy_above_hull_meV_per_atom": 26, "band_gap_eV": 1.1, "magnetic_order": "ferromagnetic"}, "notes_on_the_results": {"notes": ["Both edges belong to the majority spin.", "The remaining notes are on the crystal's structure and ground state.", "The crystal's relaxation began in space group P2_12_12_1 with 32 atoms in the primitive cell, and ended within 0.03 Å of the higher symmetry of space group Pnma.", "The gap depends on the magnetic order: on the k-points of the final runs in r²SCAN+U, an order with opposed spins at +1.5 meV per Mn has a gap about 0.4 eV wider than the given order's."]}, "run_times": {"this_property": ["HSE06 single point (32 atoms, 16 k-points, spin-polarised): 48 s on 16 vCPUs (AMD EPYC 9R45)."]}}